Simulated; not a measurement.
{"series": "CH3CC*, on the clean faces of conductors", "what_changes": "the face", "about": "These values are gathered from the members' own records, and the series may have further members that aren't given here. A pair of members is compared in the methods that have both. The methods disagree on it if two put it in opposite orders, each by more than any stated margin, and it's otherwise too close to tell if one is within that margin. Signs are counted likewise. A percentage is null where the mean size is within the margin. Agreement between methods doesn't show that they're right.", "quantities": [{"quantity": "the energy of 3 CH4(g) → CH3CC* + 4.5 H2(g), in eV", "methods_and_checks": ["Plane-wave PAW DFT. rev-vdW-DF2 made the structures and vibrations, from starts that learned potentials proposed, and r²SCAN+rVV10, optB88-vdW and RPBE are single points on those structures. optB88-vdW is close kin to rev-vdW-DF2, so their agreement shows little, and RPBE has no dispersion, so it binds large fragments too weakly. A star marks what is adsorbed. Each fragment is alone in its cell on a clean face, where a film that grows is crowded and rough. Energies are electronic, with no zero-point energy unless they say so. Against 9 binding energies of H, O and small molecules on Ru, Rh and Ir, derived from measurements, the mean absolute error was 0.33 eV (29% of the mean size) in rev-vdW-DF2, 0.49 (43%) in r²SCAN+rVV10, 0.33 (29%) in optB88-vdW and 0.29 (25%) in RPBE. In rev-vdW-DF2, all of them were too strong. RPBE's error is mostly that of NH₃ and two alkanes, which it binds too weakly or not at all. In rev-vdW-DF2, 7 differences between them of over 0.2 eV (0.61 on average) were 25% off, and 100% had the right sign. So rev-vdW-DF2 missed our pass mark (0.2 eV and 25%, with differences under 50% off and 85% right in sign). Trends between faces are barely tested. No measured case had a halogen, a precursor or a large ligand, or was on Mo or a compound."], "members": [{"member": "Al₃Sc(111)", "rev-vdW-DF2": 3.38, "r²SCAN+rVV10": 3.67, "optB88-vdW": 3.27, "RPBE": 4.42}, {"member": "Al₃Ta(110)", "rev-vdW-DF2": 3.71, "r²SCAN+rVV10": 4.14, "optB88-vdW": 3.66, "RPBE": 4.48}, {"member": "Al₃Ti(110)", "rev-vdW-DF2": 3.46, "r²SCAN+rVV10": 3.92, "optB88-vdW": 3.41, "RPBE": 4.5}, {"member": "C49-TiSi₂(021)", "rev-vdW-DF2": 3.03, "r²SCAN+rVV10": 3.48, "optB88-vdW": 3.02, "RPBE": 4.03}, {"member": "Co(0001)", "rev-vdW-DF2": 2.79, "r²SCAN+rVV10": 3.25, "optB88-vdW": 2.86, "RPBE": 3.89}, {"member": "CoAl(110)", "rev-vdW-DF2": 2.77, "r²SCAN+rVV10": 2.99, "optB88-vdW": 2.81, "RPBE": 3.64}, {"member": "CoSi(100)", "rev-vdW-DF2": 3.52, "r²SCAN+rVV10": 3.84, "optB88-vdW": 3.48, "RPBE": 4.25}, {"member": "CoSi₂(110)", "rev-vdW-DF2": 3.5, "r²SCAN+rVV10": 3.73, "optB88-vdW": 3.49, "RPBE": 4.36}, {"member": "CoSi₂(111)", "rev-vdW-DF2": 3.64, "r²SCAN+rVV10": 3.91, "optB88-vdW": 3.64, "RPBE": 4.5}, {"member": "CsCl-type RuSi(110)", "rev-vdW-DF2": 3.54, "r²SCAN+rVV10": 3.91, "optB88-vdW": 3.59, "RPBE": 4.54}, {"member": "Cu(111)", "rev-vdW-DF2": 4.15, "r²SCAN+rVV10": 4.34, "optB88-vdW": 4.1, "RPBE": 4.96}, {"member": "D0₂₃-ZrAl₃(110)", "rev-vdW-DF2": 3.51, "r²SCAN+rVV10": 4.01, "optB88-vdW": 3.44, "RPBE": 4.47}, {"member": "HfN(100)", "rev-vdW-DF2": 3.57, "r²SCAN+rVV10": 3.72, "optB88-vdW": 3.35, "RPBE": 4.19}, {"member": "Ir(111)", "rev-vdW-DF2": 2.78, "r²SCAN+rVV10": 2.94, "optB88-vdW": 2.88, "RPBE": 3.76}, {"member": "IrAl(110)", "rev-vdW-DF2": 3.28, "r²SCAN+rVV10": 3.49, "optB88-vdW": 3.33, "RPBE": 4.2}, {"member": "IrSi(011)", "rev-vdW-DF2": 3.51, "r²SCAN+rVV10": 3.67, "optB88-vdW": 3.62, "RPBE": 4.41}, {"member": "MnP-type RhSi(011)", "rev-vdW-DF2": 3.64, "r²SCAN+rVV10": 3.96, "optB88-vdW": 3.66, "RPBE": 4.48}, {"member": "Mo(110)", "rev-vdW-DF2": 1.47, "r²SCAN+rVV10": 1.67, "optB88-vdW": 1.52, "RPBE": 2.42}, {"member": "Mo(111)", "rev-vdW-DF2": 1.86, "r²SCAN+rVV10": 2.08, "optB88-vdW": 2.02, "RPBE": 3.02}, {"member": "Mo(321)", "rev-vdW-DF2": 1.54, "r²SCAN+rVV10": 1.74, "optB88-vdW": 1.65, "RPBE": 2.64}, {"member": "Mo₃Si(110)", "rev-vdW-DF2": 3.31, "r²SCAN+rVV10": 3.78, "optB88-vdW": 3.34, "RPBE": 4.23}, {"member": "Mo₅Si₃(110)", "rev-vdW-DF2": 3.03, "r²SCAN+rVV10": 3.43, "optB88-vdW": 3.03, "RPBE": 3.99}, {"member": "NbSi₂(10-12)", "rev-vdW-DF2": 2.57, "r²SCAN+rVV10": 2.93, "optB88-vdW": 2.55, "RPBE": 3.56}, {"member": "Ni(111)", "rev-vdW-DF2": 2.93, "r²SCAN+rVV10": 3.3, "optB88-vdW": 2.99, "RPBE": 3.98}, {"member": "NiAl(100)", "rev-vdW-DF2": 2.87, "r²SCAN+rVV10": 3.28, "optB88-vdW": 2.79, "RPBE": 3.76}, {"member": "NiAl(110)", "rev-vdW-DF2": 3.53, "r²SCAN+rVV10": 3.8, "optB88-vdW": 3.5, "RPBE": 4.51}, {"member": "NiSi(111)", "rev-vdW-DF2": 3.43, "r²SCAN+rVV10": 3.73, "optB88-vdW": 3.45, "RPBE": 4.36}, {"member": "NiSi₂(111)", "rev-vdW-DF2": 4.06, "r²SCAN+rVV10": 4.49, "optB88-vdW": 4.0, "RPBE": 4.82}, {"member": "Ni₂Al₃(10-11)", "rev-vdW-DF2": 3.07, "r²SCAN+rVV10": 3.4, "optB88-vdW": 2.98, "RPBE": 3.86}, {"member": "PtSi(011)", "rev-vdW-DF2": 3.75, "r²SCAN+rVV10": 4.02, "optB88-vdW": 3.64, "RPBE": 4.18}, {"member": "Rh(111)", "rev-vdW-DF2": 2.81, "r²SCAN+rVV10": 3.01, "optB88-vdW": 2.92, "RPBE": 3.85}, {"member": "RhAl(110)", "rev-vdW-DF2": 3.46, "r²SCAN+rVV10": 3.76, "optB88-vdW": 3.47, "RPBE": 4.4}, {"member": "Ru(0001)", "rev-vdW-DF2": 2.23, "r²SCAN+rVV10": 2.45, "optB88-vdW": 2.34, "RPBE": 3.24}, {"member": "Ru(10-11)", "rev-vdW-DF2": 1.81, "r²SCAN+rVV10": 2.04, "optB88-vdW": 1.91, "RPBE": 2.8}, {"member": "Ru(10-15)", "rev-vdW-DF2": 1.69, "r²SCAN+rVV10": 1.93, "optB88-vdW": 1.79, "RPBE": 2.74}, {"member": "ScSi(010)", "rev-vdW-DF2": 3.46, "r²SCAN+rVV10": 3.87, "optB88-vdW": 3.34, "RPBE": 4.23}, {"member": "TaSi₂(10-12)", "rev-vdW-DF2": 2.6, "r²SCAN+rVV10": 2.94, "optB88-vdW": 2.57, "RPBE": 3.6}, {"member": "Ti₅Si₃(0001)", "note": "It has no spin in r²SCAN+rVV10, which would make the slab a stronger magnet. Its energy includes rev-vdW-DF2's change with spin less the clean slab's, of -0.01 eV. It had the program's warning on its electronic state: unconfirmed state.", "rev-vdW-DF2": 1.34, "r²SCAN+rVV10": 1.65, "optB88-vdW": 1.39, "RPBE": 2.43}, {"member": "W(110)", "rev-vdW-DF2": 1.12, "r²SCAN+rVV10": 1.17, "optB88-vdW": 1.23, "RPBE": 2.05}, {"member": "hexagonal MoSi₂(10-11)", "rev-vdW-DF2": 2.87, "r²SCAN+rVV10": 3.19, "optB88-vdW": 2.87, "RPBE": 4.0}, {"member": "tetragonal MoSi₂(112)", "note": "It moves distant atoms of the slab by up to 0.58 Å, so its energy may include a change of the face itself.", "rev-vdW-DF2": 2.91, "r²SCAN+rVV10": 3.25, "optB88-vdW": 2.9, "RPBE": 3.9}, {"member": "β-Mo₂N(001)", "rev-vdW-DF2": 2.42, "r²SCAN+rVV10": 2.81, "optB88-vdW": 2.46, "RPBE": 3.46}, {"member": "γ-TiAl(110)", "rev-vdW-DF2": 2.58, "r²SCAN+rVV10": 2.94, "optB88-vdW": 2.56, "RPBE": 3.62}, {"member": "δ-Ni₂Si(100)", "rev-vdW-DF2": 3.56, "r²SCAN+rVV10": 3.87, "optB88-vdW": 3.56, "RPBE": 4.31}, {"member": "ε-TaN(10-11)", "rev-vdW-DF2": 2.26, "r²SCAN+rVV10": 2.5, "optB88-vdW": 2.24, "RPBE": 3.33}, {"member": "η₂-CuAl(001)", "rev-vdW-DF2": 3.88, "r²SCAN+rVV10": 4.33, "optB88-vdW": 3.71, "RPBE": 4.52}, {"member": "θ-CuAl₂(001)", "note": "It moves distant atoms of the slab by up to 0.53 Å, so its energy may include a change of the face itself.", "rev-vdW-DF2": 3.64, "r²SCAN+rVV10": 4.1, "optB88-vdW": 3.5, "RPBE": 4.37}, {"member": "θ-CuAl₂(101)", "rev-vdW-DF2": 3.88, "r²SCAN+rVV10": 4.19, "optB88-vdW": 3.8, "RPBE": 4.87}], "agreement": {"margin": 0.05, "all methods but RPBE": {"on_each_member's_sign": {"agree": 48, "disagree": 0}, "on_each_pair's_order": {"agree": 974, "disagree": 46, "too_close_to_tell": 108}}, "all methods": {"on_each_member's_sign": {"agree": 48, "disagree": 0}, "on_each_pair's_order": {"agree": 929, "disagree": 80, "too_close_to_tell": 119}}, "r²SCAN+rVV10 against rev-vdW-DF2": {"on_each_member's_sign": {"agree": 48, "disagree": 0}, "on_each_pair's_order": {"agree": 1011, "disagree": 14, "too_close_to_tell": 103}, "mean_difference": 0.31, "mean_absolute_difference_as_percent_of_the_mean_size": 10.4, "mean_absolute_difference_in_changes_between_members_as_percent_of_their_mean_size": 14.1}, "optB88-vdW against rev-vdW-DF2": {"on_each_member's_sign": {"agree": 48, "disagree": 0}, "on_each_pair's_order": {"agree": 1012, "disagree": 14, "too_close_to_tell": 102}, "mean_difference": -0.00187, "mean_absolute_difference_as_percent_of_the_mean_size": 2.2, "mean_absolute_difference_in_changes_between_members_as_percent_of_their_mean_size": 11.1}, "RPBE against rev-vdW-DF2": {"on_each_member's_sign": {"agree": 48, "disagree": 0}, "on_each_pair's_order": {"agree": 964, "disagree": 40, "too_close_to_tell": 124}, "mean_difference": 0.925, "mean_absolute_difference_as_percent_of_the_mean_size": 30.9, "mean_absolute_difference_in_changes_between_members_as_percent_of_their_mean_size": 19.0}}}]}